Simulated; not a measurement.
{"series": "Loss of H from HfHₙCp₄₋ₙ as a radical, in the gas", "what_changes": "the number of H ligands, n", "about": "These values are gathered from the members' own records, and the series may have further members that aren't given here. A pair of members is compared in the methods that have both. The methods disagree on it if two put it in opposite orders, each by more than any stated margin, and it's otherwise too close to tell if one is within that margin. Signs are counted likewise. A percentage is null where the mean size is within the margin. Agreement between methods doesn't show that they're right.", "quantities": [{"quantity": "the reaction's enthalpy at 298 K, in kJ/mol", "methods_and_checks": ["Single points, in Gaussian bases, on PBE0-D3(BJ) structures, with shared vibrational and spin–orbit terms. CCSD(T) is in a triple-zeta basis, with MP2's correction to quadruple zeta. A member may never have been made. The check that follows covers only the members that are marked as within it. On 30 measured transition metals' bond enthalpies (nearly all to F, Cl or methyl, and none of them to Zr or Hf), ωB97M-V is off by a mean of 18 kJ/mol (4.8%), and passes the marks that were set beforehand."], "members": [{"member": "HfCp2H2", "ωB97M-V": 312.0, "PBE0-D3(BJ)": 297.3, "r²SCAN-D4": 301.5, "ωB97M(2)": 312.6, "CCSD(T)": 311.3}, {"member": "HfCpH3", "ωB97M-V": 333.7, "PBE0-D3(BJ)": 318.5, "r²SCAN-D4": 321.3, "ωB97M(2)": 332.4, "CCSD(T)": 331.7}, {"member": "HfH4", "ωB97M-V": 333.1, "PBE0-D3(BJ)": 318.0, "r²SCAN-D4": 320.9, "ωB97M(2)": 330.6, "CCSD(T)": 333.7}], "agreement": {"margin": 4.0, "all methods": {"on_each_member's_sign": {"agree": 3, "disagree": 0}, "on_each_pair's_order": {"agree": 2, "disagree": 0, "too_close_to_tell": 1}}, "PBE0-D3(BJ) against ωB97M-V": {"on_each_member's_sign": {"agree": 3, "disagree": 0}, "on_each_pair's_order": {"agree": 2, "disagree": 0, "too_close_to_tell": 1}, "mean_difference": -15.0, "mean_absolute_difference_as_percent_of_the_mean_size": 4.6, "mean_absolute_difference_in_changes_between_members_as_percent_of_their_mean_size": 2.3}, "r²SCAN-D4 against ωB97M-V": {"on_each_member's_sign": {"agree": 3, "disagree": 0}, "on_each_pair's_order": {"agree": 2, "disagree": 0, "too_close_to_tell": 1}, "mean_difference": -11.7, "mean_absolute_difference_as_percent_of_the_mean_size": 3.6, "mean_absolute_difference_in_changes_between_members_as_percent_of_their_mean_size": 8.8}, "ωB97M(2) against ωB97M-V": {"on_each_member's_sign": {"agree": 3, "disagree": 0}, "on_each_pair's_order": {"agree": 2, "disagree": 0, "too_close_to_tell": 1}, "mean_difference": -1.07, "mean_absolute_difference_as_percent_of_the_mean_size": 0.4, "mean_absolute_difference_in_changes_between_members_as_percent_of_their_mean_size": 14.3}, "CCSD(T) against ωB97M-V": {"on_each_member's_sign": {"agree": 3, "disagree": 0}, "on_each_pair's_order": {"agree": 2, "disagree": 0, "too_close_to_tell": 1}, "mean_difference": -0.7, "mean_absolute_difference_as_percent_of_the_mean_size": 0.3, "mean_absolute_difference_in_changes_between_members_as_percent_of_their_mean_size": 12.0}}}, {"quantity": "the length of the bond that breaks, in Å", "methods_and_checks": ["Relaxed in PBE0-D3(BJ), in the DFT code. On 33 measured gas-phase bond lengths, PBE0-D3(BJ) is off by a mean of 0.009 Å (0.5%), and passes the marks that were set beforehand."], "members": [{"member": "HfCp2H2", "PBE0-D3(BJ)": 1.843}, {"member": "HfCpH3", "PBE0-D3(BJ)": 1.85}, {"member": "HfH4", "PBE0-D3(BJ)": 1.832}]}]}